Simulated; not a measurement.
{"formula": "PbPtBr6", "space_group": "C2/c", "property": "relaxed structure and formation energy", "method": {"name": "r²SCAN+rVV10", "program": "dft"}, "notes": ["The values with spin–orbit coupling rest on a further run, with no atom moved. All the others leave it out. In our tests on four compounds of Pb, formation energies lay 0.12 eV per atom below measured enthalpies on average without the coupling, and 0.03 below with it.", "The hull is built from a list of measured and predicted phases of these elements, in the same method. Most of those were relaxed by a learned potential and then loosely by DFT, which in a few left the potential's cell as it was.", "In our tests the cohesive energies of 22 transition metals missed by 0.4 eV per atom on average, and a compound carries its elements' errors in proportion.", "Without spin–orbit coupling, which lowers free atoms of Tl, Pb, Bi and Po, the cohesive energy is too high.", "A label such as Br1 counts that element's sites, in the structure's order.", "The formation energy is relative to fcc Pb, fcc Pt and solid Br₂.", "In our tests on compounds of Rh, Ir, Pd, Pt or Au with oxygen or a halogen, the gap in r²SCAN+rVV10 was typically 30 to 50% narrower than HSE06's, which may itself be too wide.", "With spin–orbit coupling a gap in r²SCAN+rVV10 is usually too narrow, so it needn't be nearer the real one than the gap without."], "caution": "Some of these results are doubtful; see the notes after them.", "structure": {"cell": {"a": 9.755, "b": 9.162, "c": 10.608, "beta": 88.06}, "sites": [["Pb", "4e", 0, 0.0713, 0.25], ["Pt", "4c", 0.25, 0.25, 0], ["Br", "8f", 0.0109, 0.3162, 0.0642], ["Br", "8f", 0.1988, 0.2798, 0.7738], ["Br", "8f", 0.1866, 0.0115, 0.4974]], "relaxed_in": "r²SCAN+rVV10", "before_relaxation": {"source": "a calculated one from the Alexandria database", "space_group": "C2/c", "cell": {"a": 11.416, "b": 8.484, "c": 10.75, "beta": 90.63}, "sites": [["Pb", "4e", 0, 0.0107, 0.25], ["Pt", "4c", 0.25, 0.25, 0], ["Br", "8f", 0.0699, 0.3241, 0.1175], ["Br", "8f", 0.1432, 0.2994, 0.8001], ["Br", "8f", 0.1765, 0.0291, 0.4978]]}}, "values": {"formation_energy_eV_per_atom": -0.622, "energy_above_hull_meV_per_atom": 7, "cohesive_energy_eV_per_atom": 2.89, "band_gap_eV": 1.75, "gap_is_direct": false, "least_direct_gap_eV": 1.79, "density_g_per_cm3": 6.18, "volume_Å3_per_atom": 29.61, "magnetic_order": "none", "formation_energy_with_spin_orbit_eV_per_atom": -0.583, "band_gap_with_spin_orbit_eV": 1.61, "least_direct_gap_with_spin_orbit_eV": 1.66, "dimensions_of_bonding": 3, "is_polar": false, "nearest_neighbours_Å": {"Pt–Br": 2.47, "Pb–Br": 2.99}, "neighbours": {"Pb": "8 Br at 2.99 to 3.29 Å [2 more Br at 3.77 Å]", "Pt": "6 Br (2 at 2.47 and 4 at 2.48 Å) [PtBr₆ octahedron]", "Br1": "1 Pt at 2.48 Å and 1 Pb at 2.99 Å (Pt–Br–Pb 91°)", "Br2": "1 Pt at 2.48 Å and 1 Pb at 3.24 Å (Pt–Br–Pb 85°)", "Br3": "1 Pt at 2.47 Å and 2 Pb at 3.28 and 3.29 Å"}, "shortest_distances_of_other_pairs_Å": {"Pb–Pt": 3.9}, "lowest_mixture_of_other_formulas": [{"formula": "PtBr4", "space_group": "Pbca", "share_of_atoms": 0.625, "formation_energy_eV_per_atom": -0.318, "structure_is_by_analogy": true}, {"formula": "PbBr2", "space_group": "Pnma", "share_of_atoms": 0.375, "formation_energy_eV_per_atom": -1.055, "structure_is_from": "the Materials Project"}], "energy_above_that_mixture_meV_per_atom": -27}, "notes_on_the_results": {"notes": ["DFT reaches this structure both by itself and after a learned potential has taken the relaxation's first steps. No distortion of lower symmetry was looked for, except any that an order of spins or orbitals brings, so the crystal may be unstable against one.", "The crystal's relaxation moved far from the starting structure.", "Through its 8 Br, Pb shares faces with 2 Pt, edges with 2 Pb, and corners with 2 Pt. Through its 6 Br, Pt shares faces with 2 Pb, and corners with 2 Pb.", "The crystal lies 7 meV per atom above another structure of this formula, one from our own calculations in space group P4_2/m. That structure has a formation energy of −0.629 eV per atom and 30.1 Å³ per atom, and is listed with 16 atoms in its primitive cell. On its own mesh of k-points, that structure's gap is 1.6 eV in r²SCAN+rVV10.", "No moments survive from a start with parallel spins.", "The band gap is indirect, from a point near k = (0.83, 0.17, −0.33) to Γ. The least direct gap lies at the zone-boundary point k = (1, 0, 0). Here k is in the reciprocal axes of the conventional cell."], "on_the_method": {"known_error": "On compounds with a large volume per atom in our tests, it missed measured formation enthalpies by 0.06 eV per atom and volumes by 1.7% on average. Its competing phases and elements may have used any of our builds. Put on one zero, their energies agreed within 0.13 meV per atom in nine of ten, but about one magnetic run in fifty ended in another state."}}, "run_times": {"relaxation_and_ground_state": ["The learned potential PET-MAD, first guess at the structure, which DFT may not use (16 atoms): 18 s on 4 vCPUs (AMD EPYC).", "r²SCAN+rVV10 single point, 2 runs (16 atoms, 24 k-points, spin-polarised): 5 to 12 s each on 16 vCPUs.", "r²SCAN+rVV10 single point (16 atoms, 16 k-points): 14 s on 4 vCPUs (Intel Xeon).", "r²SCAN+rVV10 relaxation, 4 runs (16 atoms): from 7 s (96 k-points, 2 steps) to 21 s (16 k-points, 12 steps) on 16 vCPUs, summing to 57 s.", "r²SCAN+rVV10 single point with band energies, 2 runs (16 atoms, 24 k-points): 7 s (bands at 55 k-points) and 15 s (bands at 27 k-points) on 16 vCPUs.", "r²SCAN+rVV10+SOC single point with band energies, 2 runs (16 atoms, 16 k-points): 21 s (bands at 10 k-points) and 32 s (with a search for the band edges over many further k-points) on 16 vCPUs (Intel Xeon).", "Together these used 42 vCPU-minutes."]}}